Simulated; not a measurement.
{"formula": "Ba2MgAl2As4", "space_group": "C2/m", "property": "infrared spectrum", "method": {"name": "r²SCAN+rVV10, from the harmonic vibrations at Γ and the Born charges, with the response to a field in r²SCAN", "program": "dft", "known_error": "In our tests of r²SCAN on 200 measured infrared and Raman lines of 41 crystals, half of the frequencies were within 1.6% and nine in ten within 7%, soft ones worst, but no intensity was compared with a measurement."}, "notes": ["By symmetry, the optical modes are 8Ag + 4Bg, seen in Raman spectra alone; and 4Au + 8Bu, seen in infrared spectra alone.", "Only a few kinds of bond are examined in naming a mode's motion, so it may also stretch others.", "The lines are at their harmonic, transverse frequencies. Stability away from Γ wasn't calculated. Intensities are areas, averaged over directions and for a mole of the formula as it's written. A relative one has the largest as 100, and is null where symmetry forbids the line. Brackets give the direction of the field that is absorbed. Only the main shares of the kinetic energy are given."], "caution": "Some of these results are doubtful; see the notes after them.", "structure": {"cell": {"a": 15.778, "b": 4.043, "c": 7.562, "beta": 108.73}, "sites": [["Ba", "4i", 0.1215, 0, 0.5399], ["Mg", "2a", 0, 0, 0], ["Al", "4i", 0.3308, 0, 0.0161], ["As", "4i", 0.2133, 0, 0.1894], ["As", "4i", 0.4796, 0, 0.2329]], "relaxed_in": "r²SCAN+rVV10", "starting_structure": "a calculated one from the Alexandria database"}, "values": {"infrared_active_lines": 12, "strongest_line_cm-1": 215, "its_intensity_km_per_mol": 568, "total_intensity_km_per_mol": 3579, "highest_polar_longitudinal_frequency_cm-1": 402, "lines": [{"frequency_cm-1": 53, "symmetry": "Bg", "relative_intensity": null, "raman_active": true, "kinetic_energy": "Ba 96%"}, {"frequency_cm-1": 72, "symmetry": "Ag", "relative_intensity": null, "raman_active": true, "kinetic_energy": "Ba 92%"}, {"frequency_cm-1": 80, "symmetry": "Bu (⊥ b)", "relative_intensity": 4, "raman_active": false, "kinetic_energy": "Mg 35%, Ba 31%, As 19%"}, {"frequency_cm-1": 82, "symmetry": "Au (∥ b)", "relative_intensity": 15, "raman_active": false, "kinetic_energy": "Ba 46%, As 41%"}, {"frequency_cm-1": 93, "symmetry": "Ag", "relative_intensity": null, "raman_active": true, "kinetic_energy": "Ba 67%, As 29%"}, {"frequency_cm-1": 96, "symmetry": "Bg", "relative_intensity": null, "raman_active": true, "kinetic_energy": "As 91%"}, {"frequency_cm-1": 96, "symmetry": "Bu (⊥ b)", "relative_intensity": 71, "raman_active": false, "kinetic_energy": "As 47%, Ba 34%"}, {"frequency_cm-1": 100, "symmetry": "Au (∥ b)", "relative_intensity": 9, "raman_active": false, "kinetic_energy": "As 75%"}, {"frequency_cm-1": 113, "symmetry": "Bu (⊥ b)", "relative_intensity": 28, "raman_active": false, "kinetic_energy": "As 73%, Mg 24%"}, {"frequency_cm-1": 114, "symmetry": "Ag", "relative_intensity": null, "raman_active": true, "kinetic_energy": "As 82%"}, {"frequency_cm-1": 119, "symmetry": "Bu (⊥ b)", "relative_intensity": 80, "raman_active": false, "kinetic_energy": "Ba 47%, As 37%, Mg 16%"}, {"frequency_cm-1": 121, "symmetry": "Bg", "relative_intensity": null, "raman_active": true, "kinetic_energy": "As 88%"}, {"frequency_cm-1": 123, "symmetry": "Ag", "relative_intensity": null, "raman_active": true, "kinetic_energy": "As 70%, Ba 23%"}, {"frequency_cm-1": 165, "symmetry": "Ag", "relative_intensity": null, "raman_active": true, "kinetic_energy": "As 88%"}, {"frequency_cm-1": 185, "symmetry": "Bu (⊥ b)", "relative_intensity": 3, "raman_active": false, "kinetic_energy": "As 87%"}, {"frequency_cm-1": 194, "symmetry": "Ag", "relative_intensity": null, "raman_active": true, "kinetic_energy": "As 95%"}, {"frequency_cm-1": 215, "symmetry": "Au (∥ b)", "relative_intensity": 100, "raman_active": false, "kinetic_energy": "Mg 83%, As 16%"}, {"frequency_cm-1": 232, "symmetry": "Ag", "relative_intensity": null, "raman_active": true, "kinetic_energy": "Al 85%", "motion": "stretches Al–As"}, {"frequency_cm-1": 238, "symmetry": "Bu (⊥ b)", "relative_intensity": 73, "raman_active": false, "kinetic_energy": "Mg 83%"}, {"frequency_cm-1": 288, "symmetry": "Au (∥ b)", "relative_intensity": 99, "raman_active": false, "kinetic_energy": "Al 77%, As 22%", "motion": "stretches Al–As"}, {"frequency_cm-1": 288, "symmetry": "Bu (⊥ b)", "relative_intensity": 53, "raman_active": false, "kinetic_energy": "Al 71%, As 18%", "motion": "stretches Al–As"}, {"frequency_cm-1": 292, "symmetry": "Bg", "relative_intensity": null, "raman_active": true, "kinetic_energy": "Al 83%, As 17%", "motion": "stretches Al–As"}, {"frequency_cm-1": 383, "symmetry": "Bu (⊥ b)", "relative_intensity": 95, "raman_active": false, "kinetic_energy": "Al 81%, As 15%", "motion": "stretches Al–As"}, {"frequency_cm-1": 390, "symmetry": "Ag", "relative_intensity": null, "raman_active": true, "kinetic_energy": "Al 86%", "motion": "stretches Al–As"}]}, "ground_state": {"method": "r²SCAN+rVV10", "program": "dft", "energy_above_hull_meV_per_atom": 47, "magnetic_order": "none"}, "notes_on_the_results": {"notes": ["The second strongest line, at 288 cm⁻¹, is 99% as strong as the strongest, so a small error could make them change places.", "The Born charges, as means over directions and each element's atoms, are 2.84 for Ba, 2.37 for Mg, 2.06 for Al and −3.04 for As. A line's dipole needn't follow from the mean Born charges, since their principal values run from 2.33 to 3.56 for Ba, from 1.44 to 3.10 for Mg, from 1.16 to 2.70 for Al and from −3.72 to −2.51 for As.", "The remaining notes are on the crystal's structure and ground state.", "At its size, the gap in r²SCAN+rVV10 is typically 20 to 40% too narrow, by our tests, and can be under half the real one."]}, "run_times": {"this_property": ["r²SCAN+rVV10 finite-difference Γ-point phonons with their ground state (9 atoms, 96 k-points): 73 s on 16 vCPUs (Intel Xeon).", "r²SCAN DFPT permittivity and Born charges with their ground state (9 atoms, 96 k-points, 432-point k-mesh for the density and further k-points of its own for the field's response): 1.7 min on 16 vCPUs (Intel Xeon).", "Together these used 46 vCPU-minutes."]}}